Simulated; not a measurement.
{"formula": "GdTeBr", "space_group": "Pmmn", "property": "altermagnetism and spin splitting", "method": {"name": "r²SCAN+rVV10", "program": "dft", "known_error": "Its classing of a given order agreed with a second analysis for all 137 antiferromagnets in our tests, so it is as sure as the calculated order and structure."}, "notes": ["The values leave out spin–orbit coupling.", "The remaining notes are on the crystal's structure and ground state.", "The gap in r²SCAN+rVV10 is typically 20 to 30% too narrow, by our tests.", "With spin–orbit coupling a gap in r²SCAN+rVV10 is usually too narrow, so it needn't be nearer the real one than the gap without.", "r²SCAN+rVV10 can choose the wrong magnetic order, or give one to a crystal that really has none."], "values": {"is_altermagnet": false, "largest_spin_moment_within_a_sphere_μB": 6.99}, "structure": {"origin_choice": 2, "cell": {"a": 4.27, "b": 6.119, "c": 8.14}, "sites": [["Gd", "2a", 0.25, 0.25, 0.1525], ["Te", "2b", 0.25, 0.75, 0.1252], ["Br", "2b", 0.25, 0.75, 0.6172]], "relaxed_in": "r²SCAN+rVV10", "starting_structure": "a calculated one, made by putting other elements into a structure from the Materials Project or the Crystallography Open Database and relaxing it with the learned potential PET-OMat"}, "ground_state": {"method": "r²SCAN+rVV10", "program": "dft", "energy_above_hull_meV_per_atom": 30, "magnetic_order": "antiferromagnetic"}, "notes_on_the_results": {"notes": ["In the calculated order, spins are opposed in all of the Gd–Gd pairs at 4.27 Å and in half at 4.48 Å. The real crystal's pattern can be another.", "It isn't an altermagnet, since a translation takes one spin's atoms to the other's, which makes the two spins' bands the same at every k-point. None of the orders that were searched is one."]}}